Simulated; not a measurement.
{"formula": "Sr3Au4Ga4", "space_group": "Immm", "property": "Mössbauer parameters", "of": {"nucleus": "197Au"}, "method": {"name": "r²SCAN", "program": "dft", "known_error": "Those of linear gold(I) were 11 to 38% too small, and those of square-planar gold(III) up to 1.9 mm/s off, most of all where the measured one is near zero."}, "notes": ["Spin–orbit coupling is left out, which can move the gradients at and beside Au. In our tests it moved some heavy elements' by next to nothing, and Bi's in Bi₂Se₃ by over half.", "The line was fitted to shifts from −1.47 to +2.45 mm/s, so one outside that range may be further off."], "caution": "Some of these results are doubtful; see the notes after them.", "structure": {"cell": {"a": 4.378, "b": 4.506, "c": 26.423}, "sites": [["Sr", "2a", 0, 0, 0], ["Sr", "4j", 0.5, 0, 0.3508], ["Au", "4i", 0, 0, 0.4463], ["Au", "4j", 0.5, 0, 0.1961], ["Ga", "4i", 0, 0, 0.2504], ["Ga", "4j", 0.5, 0, 0.0992]], "relaxed_in": "r²SCAN", "starting_structure": "a calculated one from the Alexandria database"}, "values": {"sites": {"Au1": {"isomer_shift_mm_per_s": null, "quadrupole_splitting_mm_per_s": 3.26, "Vzz_1e21_V_per_m2": 28.8, "asymmetry": 0.65, "Vzz_axis": "along a"}, "Au2": {"isomer_shift_mm_per_s": null, "quadrupole_splitting_mm_per_s": -0.53, "Vzz_1e21_V_per_m2": -4.84, "asymmetry": 0.44, "Vzz_axis": "along c (towards a neighbouring Ga)"}}}, "ground_state": {"method": "r²SCAN", "program": "dft", "energy_above_hull_meV_per_atom": 8, "magnetic_order": "none"}, "notes_on_the_results": {"notes": ["The parameters are for atoms at rest. Velocities are for the γ ray of 77.3 keV. The splitting has the sign of eQVzz, for the ground level's tabulated quadrupole moment Q of +547 mb (Stone, IAEA, INDC(NDS)-0833, 2021). A site's number counts its element's sites in the structure's order.", "At Au1 the isomer shift comes out as +5.31 mm/s.", "At Au2 the isomer shift comes out as +4.90 mm/s.", "At Au2, a coarser mesh of k-points changes the quadrupole splitting by 0.06 mm/s.", "By Löwdin's projections in the DFT code, Au1's d orbitals hold 9.65 electrons, and dxy + dx²−y² − (dxz + dyz)/2 − dz² is −0.05, with z along the axis of Vzz; Au2's d orbitals hold 9.54 electrons, and dxy + dx²−y² − (dxz + dyz)/2 − dz² is 0.00, with z along the axis of Vzz. These counts move charge from anions to cations, so they compare only between sites with like neighbours, and to about 0.03 electron. A positive imbalance makes Vzz more positive, but uneven p orbitals, which aren't counted, often outweigh it.", "The isomer shift is against a source in Pt, from the density at the nucleus by a straight line that is fitted to the measured shifts of 12 sites. It misses those by nearly a fifth of their range, so the shift isn't given as a value."]}, "run_times": {"this_property": ["r²SCAN single point with electric field gradients (11 atoms, 768 k-points): 1.8 min on 4 vCPUs (Intel Xeon).", "r²SCAN single point with electric field gradients on a coarser k-mesh as a check (11 atoms, 432 k-points): 76 s on 4 vCPUs (Intel Xeon).", "r²SCAN single point (11 atoms, 432 k-points): 24 s on 16 vCPUs (AMD EPYC).", "Together these used 19 vCPU-minutes."]}}